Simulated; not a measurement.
{"formula": "Tl2SeBr4Cl2", "space_group": "I4/mmm", "property": "spin–orbit splittings at the band edges", "method": {"name": "r²SCAN with spin–orbit coupling", "program": "dft", "known_error": "In our tests on 11 semiconductors with no atom heavier than tellurium, r²SCAN's split-off energies were typically 5% under the measured ones (in Carrier and Wei, arXiv:cond-mat/0403409), while its gaps are usually too narrow, and its spin splittings have had only one test against measurement (Sakano et al., arXiv:1205.3005)."}, "notes": ["The bands, and so the gap, were made self-consistent with spin–orbit coupling, with no atom moved.", "The crystal has an inversion, which with time reversal keeps every level twofold, so no band's spins are split.", "Coordinates of k are in the reciprocal axes of the conventional cell.", "The remaining notes are on the crystal's structure and ground state.", "Without spin–orbit coupling, the gap in r²SCAN+rVV10 of a halide of Tl or Pb is typically about 10% too narrow."], "values": {"r²SCAN_gap_without_the_coupling_eV": 1.94, "r²SCAN_gap_with_the_coupling_eV": 1.9, "valence_top_at": "near k = (0, 0, 0.79)", "conduction_bottom_at": "zone-boundary point k = (0.5, 0, 0.5)", "valence_spin_splitting_meV": 0, "valence_spin_splitting_coefficient_α_eV_Å": 0, "conduction_spin_splitting_meV": 0, "conduction_spin_splitting_coefficient_α_eV_Å": 0}, "structure": {"cell": {"a": 7.264, "c": 9.838}, "sites": [["Tl", "4d", 0, 0.5, 0.25], ["Se", "2a", 0, 0, 0], ["Br", "8h", 0.2503, 0.2503, 0], ["Cl", "4e", 0, 0, 0.2444]], "relaxed_in": "r²SCAN+rVV10", "starting_structure": "a calculated one, made by putting other elements into a structure from the Materials Project or the Crystallography Open Database and relaxing it with the learned potential PET-OMat"}, "ground_state": {"method": "r²SCAN+rVV10", "program": "dft", "energy_above_hull_meV_per_atom": 2, "magnetic_order": "none"}, "notes_on_the_results": {"notes": ["Without the coupling, neither edge is a threefold level that lies clear of the other bands, so no split-off energy is given.", "The remaining notes are on the crystal's structure and ground state.", "The crystal's relaxation began in space group I4/m with 9 atoms in the primitive cell, and ended within 0.03 Å of the higher symmetry of space group I4/mmm."]}, "run_times": {"this_property": ["r²SCAN single point, 2 runs (9 atoms): 8 s (4×4×4 k-mesh) and 11 s (144 k-points) on 4 vCPUs (Intel Xeon).", "r²SCAN single point with band energies, 3 runs (9 atoms, 4×4×4 k-mesh): from 5 s (bands at 15 k-points) to 7 s (bands at 42 k-points) on 4 vCPUs (AMD EPYC), summing to 19 s.", "r²SCAN+SOC single point with band energies (9 atoms, 4×4×4 k-mesh, with a search for the band edges over many further k-points): 6 s on 16 vCPUs (AMD EPYC).", "Together these used 4.1 vCPU-minutes."]}}